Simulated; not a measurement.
{"formula": "MgHg2CdSe4", "space_group": "I-42m", "property": "electronic permittivity and Born charges", "method": {"name": "HSE06 perturbation theory, with the ions held, on the structure from r²SCAN+rVV10", "program": "dft", "known_error": "In our tests of HSE06 on 19 crystals without moments, the electronic permittivity was typically 2% from the measured one, and at worst 35% too low."}, "notes": ["Those differ slightly, which adds to the error of any difference between the runs, and can by itself fail a check.", "The structure's stability wasn't tested in HSE06.", "The values leave out spin–orbit coupling.", "The remaining notes are on the crystal's structure and ground state.", "Without spin–orbit coupling, a narrow gap in r²SCAN+rVV10 of a compound of Sb, Te, Hg or Tl can be too wide as well as too narrow."], "caution": "Some of these results are doubtful; see the notes after them.", "structure": {"cell": {"a": 6.097, "c": 12.075}, "sites": [["Mg", "2a", 0, 0, 0], ["Hg", "4d", 0, 0.5, 0.25], ["Cd", "2b", 0, 0, 0.5], ["Se", "8i", 0.2445, 0.2445, 0.1208]], "relaxed_in": "r²SCAN+rVV10", "starting_structure": "a calculated one from the Alexandria database"}, "values": {"electronic_permittivity": null, "refractive_index": null, "principal_refractive_indices": null, "birefringence": null, "reflectance_below_the_gap": null, "electronic_polarisability_Å3_per_formula_unit": null, "electronic_permittivity_tensor": null, "born_charges_e": null}, "ground_state": {"method": "r²SCAN+rVV10", "program": "dft", "energy_above_hull_meV_per_atom": 28, "magnetic_order": "none"}, "notes_on_the_results": {"notes": ["The numbers that follow are only as calculated, and are too unsure to count as results. The response to a field didn't converge with the k-points of our usual mesh, and no finer one was run.", "Electronic permittivity ε∞, with the ions held: 6.62 in the plane of a and b and 6.38 along c, with a mean of 6.54. Well below the gap and above the vibrations, the mean gives a refractive index of 2.557, and the birefringence is 0.047, with the lower index for a field along c.", "Born charges in e, as means over directions: Mg +1.90, Hg +2.75, Cd +2.26, Se −2.42 (principal values −2.69, −2.39 and −2.18).", "Where the gap without exact exchange is narrow or closed, as it is here, HSE06's electronic permittivity can be far off."]}, "run_times": {"this_property": ["HSE06 single point (8 atoms, 32 k-points): 21 s on 16 vCPUs (AMD EPYC).", "HSE06 DFPT permittivity and Born charges with their ground state (8 atoms, 32 k-points): 12 min on 16 vCPUs (AMD EPYC).", "r²SCAN DFPT permittivity and Born charges with their ground state (8 atoms, 32 k-points): 2.4 min on 4 vCPUs (AMD EPYC).", "r²SCAN DFPT permittivity and Born charges with their ground state (8 atoms, 200 k-points, further k-points of its own for the field's response): 44 s on 16 vCPUs (AMD EPYC).", "Together these used 3.7 vCPU-hours."]}}